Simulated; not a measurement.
{"formula": "Ta2IrSi2", "space_group": "C2/m", "property": "optical response and colour of a metal", "method": {"name": "r²SCAN", "program": "dft", "known_error": "In our tests on 21 metals, its reflectance near 633 nm missed the measured one by 4 percentage points in the median, but by 19 to 28 in copper, TiN and AuAl₂, and in an earlier test by 38 in VN."}, "notes": ["The spectrum is that of independent particles, without local fields or spin–orbit coupling. The free electrons' damping isn't calculated, but taken as 0.1 eV. The transitions between bands are smeared by 0.1 eV, and their lifetimes, which would smooth peaks and dips, are left out.", "A reflectance is a flat surface's at normal incidence, and the colour is that of its mirror reflection in daylight. They and ε are means over polarisations. The film is free-standing and has that mean ε, and the sunlight is AM1.5G. The sphere is far smaller than the wavelength, and a value for a range is a mean over photon energy.", "The lowest plasmon is taken as the first energy at which ε₁ rises through zero with an ε₂ under 2, or under 5 if that zero is sharp. The strongest peak of energy loss can lie far higher. Over 8 eV ε₁ often grazes zero, so the plasmon can be many eV wide, and another zero could have counted. Its energy hasn't been tested against measurement."], "structure": {"cell": {"a": 9.993, "b": 3.784, "c": 9.106, "beta": 118.9}, "sites": [["Ta", "4i", 0.0233, 0, 0.1846], ["Ta", "4i", 0.1891, 0, 0.5982], ["Ir", "4i", 0.2893, 0, 0.1402], ["Si", "4i", 0.3669, 0, 0.9313], ["Si", "4i", 0.4711, 0, 0.6127]], "relaxed_in": "r²SCAN", "starting_structure": "a calculated one from the Alexandria database"}, "values": {"unscreened_plasma_energy_of_free_electrons_eV": 2.64, "least_unscreened_plasma_energy_over_polarisations_eV": 2.45, "polarisation_of_plasmon_and_onset": "in the direction in which the crystal conducts best", "lowest_plasmon_eV": 21.72, "interband_onset_eV": null, "reflectance_percent": {"450 nm": 49, "550 nm": 52, "633 nm": 53, "650 nm": 53}, "permittivity_at_633_nm": {"ε1": 7.8, "ε2": 23}, "interband_ε2": {"0.5 eV": 51, "0.75 eV": 41, "1 eV": 36, "1.25 eV": 33, "1.5 eV": 28, "2 eV": 23, "3 eV": 18, "5 eV": 11}, "colour_CIELAB": {"L*": 77, "a*": 0, "b*": 2, "C*": 2}, "sunlight_absorbed_by_an_opaque_piece_percent": 45, "daylight_through_a_10_nm_film_percent": 20, "width_of_hyperbolic_range_eV": 0.0, "absorption_of_a_small_sphere_in_water_um2_per_um3": {"400 to 700 nm": 11, "700 to 1350 nm": 4.2}, "mean_interband_ε2_from_800_to_2500_nm": 36}, "ground_state": {"method": "r²SCAN", "program": "dft", "energy_above_hull_meV_per_atom": 121, "magnetic_order": "none"}, "notes_on_the_results": {"notes": ["The free electrons' plasma energy is 2.64 eV (2.8 along c, 2.6 perpendicular to the bc plane and 2.5 along b). The plasmon is given for light polarised in the direction in which the crystal conducts best. That polarisation's ε₁ first rises through zero at 0.60 eV, but with an ε₂ of 56 that is too damped to count as a plasmon. The lowest zero that is sharp, or has little loss, is the plasmon at 21.72 eV.", "For light polarised in the direction in which the crystal conducts best, the ε₂ of the transitions between bands is already over 1 at 0.3 eV, the lowest energy that is looked at, so no onset is given. A clear window, in which it stays under 1 just above the plasmon, is looked for only where the plasmon lies under 5 eV.", "At 633 nm, depending on the polarisation, the reflectance runs from 51 to 55%, a contrast of 4 points.", "The absorption of a small sphere of it in water has no strong, clear peak between 0.5 and 5 eV, but rises to 40 μm² per μm³ by 5 eV. The sphere's plasmon needs ε₁ near −3.5 and a small ε₂.", "From 6.85 eV to 7.55 eV, ε₁ is negative for one polarisation and positive for another, and that is the widest of several such stretches. But to count as hyperbolic it has to be larger in size than ε₂ in both, and no such range is 0.05 eV wide. Within that stretch it comes nearest at 7.19 eV, where ε is −1.6 + 11i along b and 1.4 + 11i at 12° from a."]}, "run_times": {"this_property": ["r²SCAN single point with independent-particle optics (10 atoms, 432 k-points, 216-point k-mesh for the optics, 129 bands, k·p interpolation between the k-points): 44 s on 16 vCPUs (Intel Xeon)."]}}